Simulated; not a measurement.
{"formula": "YSc5Ag4", "space_group": "P4/mmm", "property": "orbital make-up of the electronic states", "method": {"name": "r²SCAN, with Löwdin's projections of the states", "program": "our DFT code", "known_error": "In our tests on 61 crystals, our DFT code and VASP agreed within 0.05 eV on a centre and 1 point on a share nine times in ten, but another choice of orbitals often changes a share by 10 to 60% of itself, and typically moves a centre by 0.1 eV, or by 0.3 for an early metal's d and 0.7 for a metal's p."}, "notes": ["Our DFT code projects the states on free atoms' orbitals, made orthogonal by Löwdin's method, and our own script averages over energy, so counts and shares are approximate.", "A shell's centre is the mean energy of the middle 80% of its filled states, over all its element's atoms, and its marks are the means around their 10% and 90% points. Its count includes its share of the bonds, so a formally empty shell has one too.", "Energies are from the Fermi level, and states are counted down to −12 eV, or −17 for Y 4d and Sc 3d. A shell may have gaps between its marks, so its centre is a mean and needn't be a level. Weight in a distant band can pull a mark far out, and the centre too.", "Densities of states are of both spins, and are converged to about 5%, except beside narrow peaks and in dips. Those at the Fermi level are averaged over about 0.1 eV, so beside a steep edge they take in its tail.", "The rest of the states lies in shells that aren't named, such as most elements' outer s, or in no orbital, as between the atoms. Most metals' empty p shells aren't projected on, so their neighbours' counts and shares take in part of that weight.", "The d shells of Y and Sc are wide enough to take in part of the neighbours' states, so their weight in the filled states and at the Fermi level can be too high.", "The remaining notes are on the crystal's structure and ground state.", "r²SCAN can give a metal moments that are too large, or that the real one lacks, and can choose the wrong order."], "caution": "The crystal's structure or ground state is in some doubt; see the notes after the results.", "values": {"filled_shells": {"Y 4d": {"electrons_per_atom": 2.3, "centre_eV": -0.85, "lower_mark_eV": -2.1, "upper_mark_eV": -0.2}, "Sc 3d": {"electrons_per_atom": 1.8, "centre_eV": -1.43, "lower_mark_eV": -5.0, "upper_mark_eV": -0.2}, "Ag 4d": {"electrons_per_atom": 9.7, "centre_eV": -5.3, "lower_mark_eV": -5.7, "upper_mark_eV": -4.7}}, "states_at_the_fermi_level_per_eV_per_atom": 0.78, "mean_states_per_eV_per_atom_in_ranges_from_the_fermi_level": {"−1.5 to 0 eV": 0.73, "−0.3 to 0 eV": 0.93, "0 to 0.3 eV": 0.71, "0 to 1.5 eV": 1.15}, "shares_at_the_fermi_level_percent": {"Sc 3d": 57, "Y 4d": 12, "Ag 4d": 3, "the rest": 27}, "states_at_the_fermi_level_per_eV_per_atom_of_its_element": {"Y 4d": 0.97, "Sc 3d": 0.89, "Ag 4d": 0.061}}, "structure": {"cell": {"a": 3.417, "c": 18.563}, "sites": [["Y", "1a", 0, 0, 0], ["Sc", "1d", 0.5, 0.5, 0.5], ["Sc", "2h", 0.5, 0.5, 0.1296], ["Sc", "2h", 0.5, 0.5, 0.3149], ["Ag", "2g", 0, 0, 0.2221], ["Ag", "2g", 0, 0, 0.4083]], "relaxed_in": "r²SCAN", "starting_structure": "a calculated one from the Alexandria database"}, "ground_state": {"method": "r²SCAN", "program": "our DFT code", "energy_above_hull_meV_per_atom": 45, "magnetic_order": "antiferromagnetic"}, "notes_on_the_results": {"notes": ["Within 1.5 eV of the Fermi level the density of states, per eV and atom and averaged over about 0.1 eV, is highest (1.71) at +1.25 eV. Within 1.5 eV of the Fermi level it is lowest (0.38) at −1.35 eV.", "The remaining notes are on the crystal's structure and ground state.", "Against the structure on which the magnetic orders were first compared, the lowest one's relaxation strains the crystal by up to 1.2% and shifts atoms by up to 0.10 Å."]}, "run_times": {"this_property": ["Our DFT code, r²SCAN single point with density of states (10 atoms, 300 k-points, 1,444-point k-mesh for the density of states, spin-polarised): 84 s on 16 vCPUs (AMD EPYC)."]}}